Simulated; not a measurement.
{"formula": "CaY2SnO6", "space_group": "R-3", "property": "orbital make-up of the electronic states", "method": {"name": "r²SCAN, with Löwdin's projections of the states", "program": "our DFT code", "known_error": "In our tests on 61 crystals, our DFT code and VASP agreed within 0.05 eV on a centre and 1 point on a share nine times in ten, but another choice of orbitals often changes a share by 10 to 60% of itself, and typically moves a centre by 0.1 eV, or by 0.3 for an early metal's d and 0.7 for a metal's p."}, "notes": ["Our DFT code projects the states on free atoms' orbitals, made orthogonal by Löwdin's method, and our own script averages over energy, so counts and shares are approximate.", "A shell's centre is the mean energy of the middle 80% of its filled states, over all its element's atoms, and its marks are the means around their 10% and 90% points. Its count includes its share of the bonds, so a formally empty shell has one too.", "What a shell has below the lowest energy that is counted, as in the 2s bands of N, O and F, is left out, so its count can be short.", "Energies are from the valence-band top, and states are counted down to −12 eV, or −17 for Sn 5s. A shell may have gaps between its marks, so its centre is a mean and needn't be a level. Weight in a distant band can pull a mark far out, and the centre too.", "The shares of the highest filled and the lowest empty state are means over any states that are degenerate with them. Those within 0.3 eV can differ, since a flatter band nearby can outweigh that state.", "The empty d shell of Ca is projected on for the shares, and not for the counts.", "The d shells of Ca and Y are wide enough to take in part of the neighbours' states, so their weight in the filled states can be too high.", "These states are calculated without spin–orbit coupling, which would split Sn 5p.", "The remaining notes are on the crystal's structure and ground state.", "The gap in r²SCAN is typically 20 to 30% too narrow, by our tests."], "caution": "Some of these results are doubtful; see the notes after them.", "structure": {"cell": {"a": 5.802, "c": 14.476}, "sites": [["Ca", "3a", 0, 0, 0], ["Y", "6c", 0, 0, 0.286], ["Sn", "3b", 0, 0, 0.5], ["O", "18f", 0.0155, 0.2871, 0.5892]], "relaxed_in": "r²SCAN", "starting_structure": "a calculated one from the Alexandria database"}, "values": {"filled_shells": {"Y 4d": {"electrons_per_atom": 1.2, "centre_eV": -1.95, "lower_mark_eV": -3.7, "upper_mark_eV": -0.7}, "Sn 5s": {"electrons_per_atom": 0.7, "centre_eV": -6.64, "lower_mark_eV": -16.8, "upper_mark_eV": -5.2}, "Sn 5p": {"electrons_per_atom": 0.9, "centre_eV": -3.11, "lower_mark_eV": -3.5, "upper_mark_eV": -2.1}, "O 2p": {"electrons_per_atom": 5.1, "centre_eV": -1.39, "lower_mark_eV": -3.4, "upper_mark_eV": -0.3}}, "shares_within_0.3_eV_of_the_valence_band_top_percent": {"O 2p": 94, "Y 4d": 2, "Ca 3d": 1, "the rest": 2}, "shares_within_0.3_eV_of_the_conduction_band_bottom_percent": {"O 2p": 12, "Sn 5s": 11, "Y 4d": 2, "Ca 3d": 1, "the rest": 74}, "shares_of_the_highest_filled_state_percent": {"O 2p": 96, "Y 4d": 1, "the rest": 3}, "shares_of_the_lowest_empty_state_percent": {"Sn 5s": 10, "O 2p": 9, "Y 4d": 1, "the rest": 79}}, "ground_state": {"method": "r²SCAN", "program": "our DFT code", "energy_above_hull_meV_per_atom": 99, "magnetic_order": "none"}, "notes_on_the_results": {"notes": ["The rest of the states lies in shells that aren't named, such as most elements' outer s, or in no orbital, as between the atoms. At the conduction-band bottom it is so large that the named shells are a poor description. Most metals' empty p shells aren't projected on, so their neighbours' counts and shares take in part of that weight."]}, "run_times": {"this_property": ["Our DFT code, r²SCAN single point with density of states, 2 runs (10 atoms, 6×6×6 k-mesh, 12×12×12 k-mesh for the density of states): 15 s each on 16 vCPUs (AMD EPYC).", "Of these, the runs added for the analysis of the shells (methods run: r²SCAN) used 4.0 vCPU-minutes.", "Of these, the runs added for the analysis of the band edges (methods run: r²SCAN) used 4.0 vCPU-minutes.", "A calculation may also rest on runs that weren't added for it."]}}